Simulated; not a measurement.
{"formula": "Cu2Au8Sn", "space_group": "C2/m", "property": "Mössbauer parameters", "of": {"nucleus": "119Sn"}, "method": {"name": "r²SCAN", "program": "dft", "known_error": "In our tests its isomer shifts missed 27 measured ones by 0.12 mm/s on average, and its splittings were typically a quarter off, and too large for tin(II)."}, "notes": ["The parameters are for atoms at rest. Velocities are for the γ ray of 23.87 keV. The splitting has the sign of eQVzz, for the excited level's tabulated quadrupole moment Q of −132 mb (Stone, IAEA, INDC(NDS)-0833, 2021).", "The isomer shift is against CaSnO₃ or SnO₂, from the density at the nucleus by a straight line that is fitted to the measured shifts of 27 sites. How well it ranks similar crystals hasn't been tested.", "Spin–orbit coupling is left out, which can move the gradients at and beside Au and Sn. In our tests it moved some heavy elements' by next to nothing, and Bi's in Bi₂Se₃ by over half."], "structure": {"cell": {"a": 14.449, "b": 4.113, "c": 6.636, "beta": 108.09}, "sites": [["Cu", "4i", 0.2791, 0, 0.351], ["Au", "4i", 0.1063, 0, 0.4679], ["Au", "4i", 0.1811, 0, 0.9243], ["Au", "4i", 0.3454, 0, 0.7763], ["Au", "4i", 0.455, 0, 0.2785], ["Sn", "2a", 0, 0, 0]], "relaxed_in": "r²SCAN", "starting_structure": "a calculated one from the Alexandria database"}, "values": {"sites": {"Sn": {"isomer_shift_mm_per_s": 2.23, "quadrupole_splitting_mm_per_s": 0.64, "Vzz_1e21_V_per_m2": -7.73, "asymmetry": 0.1, "Vzz_axis": "towards a neighbouring Au"}}}, "ground_state": {"method": "r²SCAN", "program": "dft", "energy_above_hull_meV_per_atom": 38, "magnetic_order": "none"}, "notes_on_the_results": {"notes": ["By Löwdin's projections, Sn's valence shell holds 1.70 s and 2.90 p electrons, of which the p orbital along the axis of Vzz holds 1.02 electrons, and the two across it 0.94 each on average. These counts move charge from anions to cations, so they compare only between sites with like neighbours, and to about 0.03 electron. In our tests an imbalance of under 0.2 electron followed the gradient poorly. In a few test crystals an s electron was worth about +3.6 mm/s of shift, and a p electron −0.4."]}, "run_times": {"this_property": ["r²SCAN single point with electric field gradients, 2 runs (11 atoms): 11 s (512 k-points) and 44 s (1,024 k-points) on 16 vCPUs.", "r²SCAN single point (11 atoms, 512 k-points): 45 s on 16 vCPUs (Intel Xeon).", "Together these used 27 vCPU-minutes."]}}